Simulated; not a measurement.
{"formula": "PrAlH6", "space_group": "R-3m", "property": "refractive index and optical absorption", "method": {"name": "r²SCAN by independent particles, moved to HSE06's gap, without excitons, local fields, phonons or spin–orbit coupling", "program": "our DFT code"}, "notes": ["The 4f electrons of Pr are held in the core, so every transition from or to them is missing, and the real crystal can absorb light below these onsets.", "The onsets share the error of HSE06's gap. In our tests on six semiconductors with 4f electrons in the core, HSE06's gap was narrower than the measured one, mostly an edge of absorption, by 0.35 eV on average and by up to 0.6.", "Coordinates of k are in the reciprocal axes of the conventional cell.", "The remaining notes are on the crystal's structure and ground state.", "Pr is calculated as trivalent, with its 4f electrons held in the core, so their moment and levels are left out. Its PAW file is pslibrary's, regenerated with an added f projector that was set by agreement with VASP.", "The gap in r²SCAN is usually too narrow, but the 4f levels that are left out, above all Pr's and Tb's, can really lie inside a wide gap, and make the real one narrower still."], "values": {"refractive_index_at_long_wavelengths": 2.33, "electronic_permittivity": 5.44, "refractive_index_at_589_nm": 2.46, "refractive_index_at_589_nm_by_polarisation": {"across c": 2.45, "along c": 2.48}, "birefringence_at_long_wavelengths": 0.032, "birefringence_at_589_nm": 0.029, "abbe_number": 14, "onset_of_direct_absorption_at_1_per_μm_eV": 3.79, "onset_above_band_gap_eV": 0.81, "onset_of_direct_absorption_at_10_per_μm_eV": 4.06, "direct_absorption_at_589_nm_per_μm": 0, "efficiency_of_an_ideal_solar_cell_0.5_μm_thick_by_direct_absorption_percent": 0.2}, "structure": {"cell": {"a": 6.474, "c": 6.234}, "sites": [["Pr", "3a", 0, 0, 0], ["Al", "3b", 0, 0, 0.5], ["H", "18h", 0.1186, 0.8814, 0.6747]], "relaxed_in": "r²SCAN", "starting_structure": "a calculated one from the Materials Project"}, "ground_state": {"method": "r²SCAN", "program": "our DFT code", "energy_above_hull_meV_per_atom": 0, "magnetic_order_without_4f_moments": "none"}, "notes_on_the_results": {"notes": ["Every transition is moved up by 0.54 eV, which makes the least direct gap 3.79 eV, as in HSE06. The band gap in HSE06 is 2.98 eV, and without phonons nothing is absorbed between the two.", "The transition across r²SCAN's least direct gap, at a point near k = (0.37, 0.37, 0), is weak: its Kane energy 2|p|²/m is 0.80 eV, as a mean over polarisations (1.1 across c and 0.18 along c). The first transition at that point whose mean Kane energy is 1 eV or more lies 1.18 eV higher.", "Some polarisation reaches 1 per μm at 3.79 eV, and at 3.92 eV all of them do, a spread of 0.13 eV. By axis, it is first reached at 3.79 eV across c and 3.92 eV along c.", "Up to 11 eV, the mean ε₂, smoothed, has peaks of 11 at 4.7 eV, 7.4 at 6.2 eV and 5.5 at 7.9 eV.", "Sunlight (AM1.5G) offers 2.0 mA/cm² above the band gap of 2.98 eV, of which a film 500 nm thick on a mirror, with no reflection at its front, absorbs 0.1 by direct transitions. With only the radiative loss of a perfect absorber with that gap, a film's efficiency would be 0.2%. With so indirect a gap a real film also absorbs with a phonon's help, as silicon does, and could be far more efficient."], "on_the_method": {"known_error": "We have no test with 4f electrons held in the core, and in our tests on 54 other crystals with direct gaps over 1.2 eV, it missed the refractive index measured below the gap by 3% on average."}}, "run_times": {"this_property": ["Our DFT code, HSE06 single point with band energies (8 atoms, 128 k-points, bands at 3 k-points): 17 s on 16 vCPUs (AMD EPYC).", "Our DFT code, r²SCAN single point with independent-particle optics, 2 runs (8 atoms, 250 k-points): 4 s (1 k-point for the optics, 17 empty bands) and 27 s (25 empty bands) on 4 vCPUs (AMD EPYC).", "Together these used 6.6 vCPU-minutes."]}}